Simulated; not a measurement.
{"formula": "NiPS", "space_group": "P2_1/c", "property": "relaxed structure and formation energy", "method": {"name": "r²SCAN", "program": "dft", "known_error": "On magnetic metals in our tests, it missed measured formation enthalpies by 0.08 eV per atom and volumes by 2% on average. Its competing phases and elements may have used any of our builds. Put on one zero, their energies agreed within 0.13 meV per atom in nine of ten, but about one magnetic run in fifty ended in another state."}, "notes": ["A learned potential took the relaxation's first steps, and DFT finished it. No distortion of lower symmetry was looked for, except any that an order of spins or orbitals brings, so the crystal may be unstable against one.", "The hull is built from a list of measured and predicted phases of these elements, in the same method. Most of those were relaxed by a learned potential and then loosely by DFT, which in a few left the potential's cell as it was.", "In our tests the cohesive energies of 22 transition metals missed by 0.4 eV per atom on average, and a compound carries its elements' errors in proportion.", "The states at the Fermi level are averaged over about 0.1 eV.", "r²SCAN can give a metal moments that are too large, or that the real one lacks, and can choose the wrong order."], "structure": {"cell": {"a": 5.715, "b": 5.553, "c": 5.702, "beta": 104.09}, "sites": [["Ni", "4e", 0.2453, 0.0054, 0.2487], ["P", "4e", 0.1481, 0.1158, 0.8494], ["S", "4e", 0.341, 0.6138, 0.1636]], "relaxed_in": "r²SCAN", "before_relaxation": {"source": "a calculated one from the Alexandria database", "space_group": "P2_1/c", "cell": {"a": 5.715, "b": 5.521, "c": 5.723, "beta": 103.27}, "sites": [["Ni", "4e", 0.2453, 0.0049, 0.2485], ["P", "4e", 0.1467, 0.1174, 0.8519], ["S", "4e", 0.3433, 0.6145, 0.1616]]}}, "values": {"formation_energy_eV_per_atom": -0.42, "energy_above_hull_meV_per_atom": 35, "cohesive_energy_eV_per_atom": 4.08, "band_gap_eV": 0.0, "states_at_fermi_level_per_eV_per_atom": 0.42, "unenhanced_sommerfeld_coefficient_mJ_per_K2_per_mol_of_atoms": 0.98, "density_g_per_cm3": 4.61, "volume_Å3_per_atom": 14.63, "magnetic_order": "ferromagnetic", "kind_of_order_is_decided_in_this_method": true, "net_moment_μB_per_formula_unit": 0.85, "dimensions_of_bonding": 3, "is_polar": false, "nearest_neighbours_Å": {"P–S": 2.13, "Ni–P": 2.28}, "neighbours": {"Ni": "3 P (2 at 2.28 and 1 at 2.29 Å) and 3 S (1 at 2.32, 1 at 2.37 and 1 at 2.39 Å) [NiP₃S₃ octahedron, angles 81 to 98°]", "P": "1 S at 2.13 Å and 3 Ni (2 at 2.28 and 1 at 2.29 Å)", "S": "1 P at 2.13 Å and 3 Ni (1 at 2.32, 1 at 2.37 and 1 at 2.39 Å)"}, "shortest_distances_of_other_pairs_Å": {"Ni–Ni": 3.47}, "lowest_mixture_of_other_formulas": [{"formula": "NiPS3", "space_group": "C2/m", "share_of_atoms": 0.556, "formation_energy_eV_per_atom": -0.42, "structure_is_from": "the Materials Project"}, {"formula": "Ni5P4", "space_group": "P6_3mc", "share_of_atoms": 0.333, "formation_energy_eV_per_atom": -0.504, "structure_is_from": "the Materials Project"}, {"formula": "NiP2", "space_group": "Pnnm", "share_of_atoms": 0.111, "formation_energy_eV_per_atom": -0.436, "structure_is_by_analogy": true}], "energy_above_that_mixture_meV_per_atom": 29}, "measured": ["Measured on NiPS (P213): volume 14.16 Å³/atom (diffraction)."], "notes_on_the_results": {"notes": ["Through its 3 S, Ni shares an edge with 1 Ni, and corners with 4 Ni (Ni–S–Ni 117 to 118°). That count leaves out P.", "The formation energy is relative to ferromagnetic fcc Ni, black P (measured enthalpies usually start from red P or else from white P, which lies higher) and orthorhombic S₈.", "The crystal lies 35 meV per atom above another structure of this formula, one built by analogy with a form of PdPS, in space group Pbcn. That structure has a formation energy of −0.455 eV per atom and 16.1 Å³ per atom, and is listed with 24 atoms in its primitive cell. On its own mesh of k-points, that structure's gap is 0.9 eV in r²SCAN (a full calculation, which looks between those k-points, may find it up to 1 eV narrower, or closed).", "The NiP₂ in the mixture lies 20 meV per atom below a measured form, which is in space group C2/c (COD 1526196).", "Another structure of this formula, a measured one (COD 9012257) in space group P2_13, lies 3 meV per atom below the crystal, which counts as a tie, and its volume is about 3% smaller.", "The relaxed crystal is itself among the listed phases, one built by analogy with a form of FePS."]}, "run_times": {"relaxation_and_ground_state": ["The learned potential PET-OMat, first guess at the structure, which DFT may not use (12 atoms): 8 s on 4 vCPUs (AMD EPYC).", "r²SCAN single point, 2 runs (12 atoms): 23 s (60 k-points, spin-polarised) and 24 s (180 k-points, light settings) on 4 vCPUs (Intel Xeon).", "r²SCAN single point, 20 runs (spin-polarised): from 12 s (12 atoms, 192 k-points, light settings) to 55 s (24 atoms, 270 k-points) on 16 vCPUs (Intel Xeon), summing to 8.3 min.", "r²SCAN relaxation, 4 runs (spin-polarised): from 30 s (12 atoms, 240 k-points, 7 steps) to 53 s (12 atoms, 240 k-points, 6 steps) on 16 vCPUs (Intel Xeon), summing to 2.8 min.", "r²SCAN single point with band energies, 5 runs (12 atoms, 540 k-points, spin-polarised): from 25 s (bands at 33 k-points) to 44 s (bands at 344 k-points) on 16 vCPUs (Intel Xeon), summing to 2.5 min.", "Together these used 3.7 vCPU-hours."]}}